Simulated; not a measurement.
{"formula": "TeO2", "space_group": "Pnma", "property": "effective masses", "method": {"name": "r²SCAN+rVV10 without spin–orbit coupling or phonons, as the bare bands' conductivity masses, averaged over each edge's carriers at 300 K", "program": "The DFT code and BoltzTraP2 26.3.1", "known_error": "In our tests against HSE06 with spin–orbit coupling, r²SCAN's mean masses were 8% off for the electrons of 12 semiconductors and 13% off for the holes of nine, which were mostly too light."}, "notes": ["A carrier's mass is the harmonic mean over directions.", "The distance to the next band is the least at one k-point, among the states within 0.1 eV of the edge.", "Spin–orbit coupling on its heavy atoms can change the masses markedly.", "Coordinates of k are in the reciprocal axes of the conventional cell.", "The remaining notes are on the crystal's structure and ground state.", "The gap in r²SCAN+rVV10 is typically 20 to 30% too narrow, by our tests."], "caution": "Some of these results are doubtful; see the notes after them.", "structure": {"cell": {"a": 5.367, "b": 3.901, "c": 8.111}, "sites": [["Te", "4c", 0.2408, 0.25, 0.0697], ["O", "4c", 0.3827, 0.25, 0.5123], ["O", "4c", 0.4177, 0.25, 0.875]], "relaxed_in": "r²SCAN+rVV10", "starting_structure": "a calculated one from the Alexandria database"}, "values": {"electron_mass_mₑ": 0.42, "electron_masses_by_direction_mₑ": {"along b": 0.28, "along a": 0.38, "along c": 1.1}, "electron_density_of_states_mass_mₑ": 0.77, "effective_density_of_conduction_states_at_300_K_per_cm3": 1.7e+19, "conduction_bottom_at": "near k = (0, 0.32, 0)", "distance_to_the_next_conduction_band_eV": 0.36, "hole_mass_mₑ": 2.4, "hole_masses_by_direction_mₑ": {"along b": 1.3, "along a": 2.9, "along c": 7.2}, "hole_density_of_states_mass_mₑ": 7.3, "effective_density_of_valence_states_at_300_K_per_cm3": 4.9e+20, "valence_top_at": "near k = (0.43, 0.42, 0)", "distance_to_the_next_valence_band_eV": 0.0}, "ground_state": {"method": "r²SCAN+rVV10", "program": "dft", "energy_above_hull_meV_per_atom": 69, "magnetic_order": "none"}, "notes_on_the_results": {"notes": ["HSE06 puts the valence top at Γ, so the holes' masses may differ from these.", "The remaining notes are on the crystal's structure and ground state.", "The crystal lies 69 meV per atom above another structure of this formula, a measured one (COD 1530871) in space group P4_32_12, whose strongest bonds, judged by their lengths, form a three-dimensional network."]}, "run_times": {"this_property": ["r²SCAN+rVV10 single point with band energies, 6 runs (12 atoms, 48 k-points): from 7 s (bands at 69 k-points) to 14 s (bands at 320 k-points) on 16 vCPUs (AMD EPYC), summing to 58 s.", "r²SCAN+rVV10 single point with band energies (12 atoms, 48 k-points, bands at 1 k-point): 8 s on 4 vCPUs (AMD EPYC).", "BoltzTraP2, band interpolation and Boltzmann transport (12 atoms, 6 bands, 813 irreducible k-points): 41 s on 4 vCPUs (AMD EPYC).", "Together these used 19 vCPU-minutes."]}}